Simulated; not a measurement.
{"formula": "Ti3Mn2Au", "space_group": "P4/mmm", "property": "altermagnetism and spin splitting", "method": {"name": "r²SCAN", "program": "our DFT code", "known_error": "Its classing of a given order agreed with a second analysis for all 137 antiferromagnets in our tests, so it is as sure as the calculated order and structure."}, "notes": ["The values leave out spin–orbit coupling.", "The remaining notes are on the crystal's structure and ground state.", "r²SCAN can give a metal moments that are too large, or that the real one lacks, and can choose the wrong order."], "values": {"is_altermagnet": false, "largest_spin_moment_within_a_sphere_μB": 2.77}, "structure": {"cell": {"a": 3.036, "c": 10.021}, "sites": [["Ti", "1a", 0, 0, 0], ["Ti", "2g", 0, 0, 0.313], ["Mn", "2h", 0.5, 0.5, 0.1548], ["Au", "1d", 0.5, 0.5, 0.5]], "relaxed_in": "r²SCAN", "starting_structure": "a calculated one from the Open Quantum Materials Database"}, "ground_state": {"method": "r²SCAN", "program": "our DFT code", "energy_above_hull_meV_per_atom": 42, "magnetic_order": "antiferromagnetic"}, "repeats": [{"of": "an analysis of altermagnetism", "report": ["VASP calculated it again in r²SCAN, from its magnetic order and with no atom moved. The largest moment in an atom's sphere is 2.79 μB, where it was 2.77.", "Spin symmetry: it isn't an altermagnet, since a translation takes one spin's atoms to the other's, which makes the two spins' bands the same at every k-point. None of the orders that the ground state searched is one.", "VASP made no search of its own for magnetic orders."], "run_times": {"this_calculation": ["VASP, r²SCAN single point (12 atoms, 36 k-points, spin-polarised, light settings): 35 min on 4 vCPUs (AMD EPYC).", "VASP, r²SCAN single point (12 atoms, 242 k-points, spin-polarised): 59 min on 16 vCPUs (Intel Xeon).", "Together these used 18 vCPU-hours."]}}], "notes_on_the_results": {"notes": ["In the calculated order, spins are parallel out to 6.82 Å, and opposed in all of the Mn–Mn pairs at 6.92 Å and in none at 7.46 Å. The real crystal's pattern can be another.", "It isn't an altermagnet, since a translation takes one spin's atoms to the other's, which makes the two spins' bands the same at every k-point. None of the orders that were searched is one."]}}